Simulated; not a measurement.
{"formula": "Ba2Mg(BO3)2", "space_group": "R-3m", "property": "doping limits", "method": {"name": "r²SCAN supercells of the charged native defects, at one k-point, corrected for their size, and set against HSE06's band edges", "program": "VASP 6.6.1, with our DFT code for the band edges and the permittivity, and pydefect 0.10.1 for the correction", "known_error": "Where two crystals' limits differed by 0.75 eV or more, the one with the lower value had reached the higher measured carrier density in 26 of 26 p-type pairs, mostly against three oxides, and 36 of 47 n-type ones, and in wide gaps the limits can be too hopeful by 0.7 eV or more."}, "notes": ["A limit is the Fermi level at which the first of these native defects costs nothing, and says nothing of whether a dopant dissolves or is shallow.", "The remaining notes are on the crystal's structure and ground state.", "The gap in r²SCAN is typically 20 to 30% too narrow, by our tests."], "caution": "Some of these results are doubtful; see the notes after them.", "values": {"host_band_gap_eV": 6.61, "p_type_limit_above_valence_band_eV": 0.36, "n_type_limit_below_conduction_band_eV": 1.85, "growth_for_these_limits": "the best for each doping", "are_only_lower_bounds": true}, "structure": {"cell": {"a": 5.352, "c": 16.563}, "sites": [["Ba", "6c", 0, 0, 0.2238], ["Mg", "3a", 0, 0, 0], ["B", "6c", 0, 0, 0.4101], ["O", "18h", 0.1495, 0.8505, 0.5908]], "relaxed_in": "r²SCAN", "starting_structure": "a measured one from the Crystallography Open Database"}, "ground_state": {"method": "r²SCAN", "program": "our DFT code", "energy_above_hull_meV_per_atom": 0, "magnetic_order": "none"}, "notes_on_the_results": {"notes": ["The limits are from vacancies of Ba, Mg, B and O; the vacancy of a whole BO₃ ion; interstitial Ba, Mg, B and O; the antisites O on Ba, O on Mg, O on B, Ba on O, Mg on O, B on O, B on Mg and Mg on B. Net charges are in brackets, with any spin. With its electrons paired, each is taken at its usual charges, or, if it has none, at growing charges of both signs, up to one that is too great for it, and beyond 4 only as far as its ions' full charges lead. Unpaired electrons are tried where one of those states has a level for them. A listed state needn't be the defect's stable one anywhere in the gap, and at a high charge may include carriers that the host traps beside it. No molecular ion was calculated as an interstitial. The supercell has 66 atoms, and its images lie 9.9 Å apart. There, at one mean-value k-point, away from Γ, VASP relaxed 99 defect structures with PBEsol, and then, with r²SCAN, each defect's best at each charge that it held. A relaxation stops, often at its first step in the second functional, once it is predicted to gain under 4 meV more in the first or 8 meV in the second, and that gain is counted. One that runs out of steps may have up to 50 meV left. The size correction (after Kumagai and Oba) uses a static permittivity of 10.7 to 12.5 by axis.", "Aligned by the mean electrostatic potential, HSE06's valence-band top lies 0.86 eV below r²SCAN's, and its conduction-band bottom 0.24 eV above r²SCAN's, whose gap is 5.50 eV with the supercell's settings. The chemical potentials are bounded by the crystal's competing phases, calculated in our DFT code with r²SCAN at 0 K, and by O₂ at 1000 K and 1 bar, with free energies from CODATA and the NIST-JANAF tables. Any lower form of its own formula is ignored.", "p-type limit: 0.36 eV, counted from the valence-band top into the gap. With the Fermi level there, the BO₃ vacancy (3+) costs nothing. This is in the growth that favours p-type doping most, with chemical potentials, counted from the elements at 0 K, of −5.67 eV for Ba, −5.04 eV for Mg, −5.10 eV for B and −1.10 eV for O, in equilibrium with O₂ gas at 1000 K and 1 bar, solid BaB₂O₄ from the Materials Project and solid Ba₂MgB₆O₁₂ from the Materials Project.", "In that growth, with the Fermi level at the valence-band top, the formation energies, in the order in which the donors would pin it, are −1.08 eV for the BO₃ vacancy (3+), −0.28 eV for the O vacancy (2+), 1.05 eV for interstitial B (3+), 2.20 eV for Mg on O (4+), 1.59 eV for interstitial Mg (2+), 3.29 eV for Ba on O (4+), 1.71 eV for the BO₃ vacancy (2+, spin 1/2), 1.21 eV for B on Mg (+), 3.88 eV for Mg on O (3+, spin 1/2), 4.14 eV for B on O (3+), 3.88 eV for interstitial B (2+, spin 1/2), 6.12 eV for Ba on O (3+, spin 1/2), 2.31 eV for the O vacancy (+, spin 1/2), 5.49 eV for interstitial Ba (2+), 6.28 eV for B on O (2+, spin 1/2), 7.33 eV for Mg on O (2+), 8.80 eV for Ba on O (2+), 4.49 eV for O on B (+), 6.18 eV for interstitial Mg (+, spin 1/2), 9.52 eV for interstitial Ba (+, spin 1/2), 9.61 eV for B on O (+), 11.82 eV for Mg on O (+, spin 1/2) and 12.99 eV for Ba on O (+, spin 1/2). For a lower form of interstitial Ba (2+) and B on O (5+) there is only a rough estimate from PBEsol, by which each would pin the Fermi level later. Around the BO₃ vacancy (3+), its nearest B (at first 2.98 Å away) moves about 0.2 Å inwards, its 4 nearest Ba (at first 3.08 to 3.15 Å away) move about 0.05 Å outwards, and its 3 nearest Mg (at first 3.34 Å away) move about 0.25 Å outwards, counted from where the ion's middle was.", "n-type limit: 1.85 eV, counted from the conduction-band bottom into the gap. With the Fermi level there, the Ba vacancy (2−) costs nothing. This is in the growth that favours n-type doping most, with chemical potentials, counted from the elements at 0 K, of −1.29 eV for Ba, −1.16 eV for Mg, −0.37 eV for B and −4.78 eV for O, in equilibrium with solid MgO from the Materials Project, solid Ba₃(BO₃)₂ from our own calculations and solid BaB₆ from the Materials Project. The limit depends on how stable solid Ba₃(BO₃)₂ really is, for which only a predicted structure was used.", "In that growth, with the Fermi level at the conduction-band bottom, the formation energies, in the order in which the acceptors would pin it, are −3.71 eV for the Ba vacancy (2−), −3.09 eV for the Mg vacancy (2−), −2.60 eV for interstitial O (2−), −4.94 eV for O on Mg (4−), −3.67 eV for the B vacancy (3−), −4.52 eV for O on Ba (4−), −4.23 eV for O on Mg (5−, spin 1/2), −1.07 eV for Mg on B (2−, spin 1/2), −1.30 eV for O on Ba (3−, spin 1/2), −0.78 eV for O on Mg (3−, spin 1/2), 0.08 eV for Mg on B (−), 0.23 eV for the B vacancy (2−, spin 1/2), 0.71 eV for B on O (3−), 0.85 eV for B on O (2−, spin 1/2), 4.01 eV for Mg on O (5−, spin 1/2), 2.58 eV for O on B (3−), 3.60 eV for Mg on O (4−), 3.94 eV for Mg on O (3−, spin 1/2), 2.77 eV for O on Ba (2−), 2.97 eV for O on Mg (2−), 7.89 eV for Ba on O (5−, spin 1/2), 8.15 eV for Ba on O (4−), 2.05 eV for interstitial O (−, spin 1/2), 6.63 eV for Ba on O (3−, spin 1/2), 2.55 eV for the Ba vacancy (−, spin 1/2), 2.63 eV for B on O (−), 5.80 eV for Mg on O (2−), 5.91 eV for O on B (2−, spin 1/2), 7.42 eV for Ba on O (2−, spin 1), 6.66 eV for Mg on O (−, spin 1/2), 7.55 eV for O on Ba (−, spin 1/2) and 9.76 eV for O on B (−). Where a defect costs more at a greater charge, by these energies it never takes that charge with the Fermi level in the gap. For a lower form of O on Mg (4−), a lower form of O on B (3−), O on B (5−) and a lower form of Mg on O (2−) there is only a rough estimate from PBEsol, by which each would pin the Fermi level later. Around the Ba vacancy (2−), its 9 nearest O (at first 2.74 to 2.98 Å away) move by up to 0.3 Å outwards, and its 4 nearest B (at first 3.08 to 3.14 Å away) move by under 0.05 Å on average.", "HSE06 often falls short in a gap this wide. DD-RSH-CAM, a hybrid whose exact exchange follows the crystal's screening in r²SCAN, puts the band edges 8.5 eV apart, by our DFT code and without spin–orbit coupling. In oxides that is often 0.5 eV or more too wide. With its edges in place of HSE06's, the same defects would give a p-type limit of 1.70 eV and an n-type limit of 2.38 eV. In our tests on four oxides and nitrides, published n-type limits lay within about 0.2 eV of DD-RSH-CAM's, and three p-type ones between the two hybrids'.", "O on Ba (2+), O on Ba (+), O on Mg (2+), O on Mg (+), O on B (3+), O on B (2+) and O on Mg (−) are left out, since each doesn't hold that charge here, and takes electrons from the valence band or from distant atoms. Whether a defect holds a charge was tested only in PBEsol or r²SCAN, so a state that is left out might be held with the Fermi level between r²SCAN's band edge and HSE06's. The p-type limit lies beyond r²SCAN's own band edge, so such a state could pin the Fermi level sooner. One of the runs for Ba on O (2−, spin 1) gave no usable energy, so a cheaper form may have been missed. A hole or an electron in a wide orbital that is made of a band's own states is taken to move with that band's edge from r²SCAN to HSE06. The formation energies above include that change, which is 0.86 eV for the Ba vacancy (−, spin 1/2).", "A self-trapped hole in the perfect crystal, which isn't counted here, costs nothing with the Fermi level 0.44 eV above the valence-band top, so by this method it pins the Fermi level there first."]}, "run_times": {"this_property": ["Our DFT code, r²SCAN single point (11 atoms, 108 k-points): 3 s on 4 vCPUs (AMD EPYC 9R45).", "Our DFT code, HSE06 single point with band energies (11 atoms, 50 k-points, bands at 1 k-point): 16 s on 16 vCPUs (AMD EPYC).", "Our DFT code, r²SCAN single point with band energies (11 atoms, 196 k-points, bands at 4 k-points): 7 s on 4 vCPUs (AMD EPYC).", "Our DFT code, r²SCAN DFPT Γ-point phonons, permittivity and Born charges with their ground state (11 atoms, 108 k-points, further k-points of its own for the field's response): 48 s on 4 vCPUs (Intel Xeon 6975P-C).", "pydefect, finite-size charge corrections, 160 runs: 2 to 4 s each on 4 vCPUs, summing to 6.0 min.", "Our DFT code, r²SCAN DFPT permittivity and Born charges with their ground state (11 atoms, 108 k-points, further k-points of its own for the field's response): 8 s on 16 vCPUs (AMD EPYC).", "Our DFT code, RPA@r²SCAN dielectric matrix at one q-point with its ground state (11 atoms, 4 k-points, 1,229 empty bands, 150 eV screening cutoff): 7 s on 16 vCPUs (AMD EPYC).", "Our DFT code, DD-RSH-CAM single point (11 atoms, 50 k-points): 16 s on 16 vCPUs (AMD EPYC).", "Our DFT code, DD-RSH-CAM's screened stand-in single point with band energies (11 atoms, 50 k-points, bands at 1 k-point): 18 s on 16 vCPUs (AMD EPYC).", "Its runs, timed or not, include those on the perfect crystal, and any on an element, but not those behind its hull of competing phases."]}}